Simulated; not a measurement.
{"formula": "K3MgIn3Cl8", "space_group": "R-3m", "property": "band gap", "method": {"name": "HSE06, without phonons or spin–orbit coupling, but for the values that name the coupling", "program": "dft"}, "notes": ["Coordinates of k are in the reciprocal axes of the conventional cell."], "structure": {"cell": {"a": 8.681, "c": 21.872}, "sites": [["K", "9d", 0.5, 0, 0.5], ["Mg", "3b", 0, 0, 0.5], ["In", "9e", 0.5, 0, 0], ["Cl", "6c", 0, 0, 0.2464], ["Cl", "18h", 0.1383, 0.8617, 0.5671]], "relaxed_in": "r²SCAN+rVV10", "starting_structure": "a calculated one from the Alexandria database"}, "values": {"band_gap_eV": 4.03, "gap_type": "indirect", "valence_top_at": "zone-boundary point k = (0, 0, 1.5)", "conduction_bottom_at": "zone-boundary point k = (0.5, 0, 0.5)", "least_direct_gap_eV": 4.07, "least_direct_gap_at": "zone-boundary point k = (0.5, 0, 0.5)", "band_gap_with_spin_orbit_eV": 4.0}, "ground_state": {"method": "r²SCAN+rVV10", "program": "dft", "energy_above_hull_meV_per_atom": 86, "band_gap_eV": 3.4, "magnetic_order": "none"}, "notes_on_the_results": {"notes": ["The gap with spin–orbit coupling is HSE06's, less the 0.03 eV that the coupling takes from the gap in r²SCAN on this structure."], "on_the_method": {"known_error": "In our tests on ten ionic halides to which it gave 4 to 6 eV, HSE06 was 1.1 to 2.6 eV narrower than the measured band gap."}}, "run_times": {"this_property": ["HSE06 single point with band energies (15 atoms, 16 k-points, bands at 3 k-points): 32 s on 16 vCPUs (Intel Xeon).", "r²SCAN single point, 2 runs (15 atoms): 12 s (3×3×3 k-mesh) and 19 s (108 k-points) on 4 vCPUs (Intel Xeon).", "r²SCAN single point with band energies, 2 runs (15 atoms, 3×3×3 k-mesh): 8 s (bands at 30 k-points) and 11 s (bands at 37 k-points) on 16 vCPUs (Intel Xeon).", "r²SCAN+SOC single point with band energies (15 atoms, 3×3×3 k-mesh, with a search for the band edges over many further k-points): 17 s on 16 vCPUs (Intel Xeon).", "Together these used 20 vCPU-minutes.", "Of these, the runs added for a study of the band edges with spin–orbit coupling (methods run: r²SCAN, r²SCAN+SOC) used 12 vCPU-minutes.", "A calculation may also rest on runs that weren't added for it."]}}